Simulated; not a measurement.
{"formula": "NbCo2", "space_group": "Fd-3m", "property": "core-level shift in X-ray photoemission", "of": {"line": "Nb 3d", "reference": "niobium, in space group 229"}, "method": {"name": "r²SCAN without spin–orbit coupling, with a core electron lifted to the Fermi level on one atom in a supercell of 48 atoms, and the valence electrons relaxed (ΔSCF). Our own script subtracts the reference crystal's result", "program": "VASP 6.6.1", "known_error": "Our only tests on magnets were ten lines of Fe, Co, Ni, NiO, Co₃Sn₂S₂, CuBi₂O₄ and VN (to which r²SCAN gives moments), of which divalent Cu's lay 1.5 eV below the measured one, and the others from 0.7 below to 0.4 above, while in ionic oxides without moments most lines were about 1 eV too high."}, "notes": ["A positive shift is a higher binding energy than the reference's. The initial-state part is from the level's depth in the ground state, and the screening part is positive where the hole is screened less well than in the reference. Satellites, vibrations and surfaces are left out.", "The level's depth is from the crystal's own cell, and the screening part from two runs of the supercell with the same settings, with the hole and without. There the hole's atom is a species of its own, and the others may have softer PAW files.", "The reference was calculated at its measured structure.", "The remaining notes are on the crystal's structure and ground state.", "r²SCAN puts the magnetic metals Cr, Fe and Co too low in energy beside many of their compounds, so one that has been made can seem unstable, most of all where that element is among its competing phases.", "r²SCAN can give a metal moments that are too large, or that the real one lacks, and can choose the wrong order."], "values": {"binding_energy_from_the_fermi_level_eV": 202.86, "binding_energy_shift_eV": 0.56, "initial_state_part_eV": 0.63, "screening_part_eV": -0.07, "counted_from": "the Fermi level", "reference_counted_from": "the Fermi level"}, "structure": {"origin_choice": 2, "cell": {"a": 6.777}, "sites": [["Nb", "8a", 0.125, 0.125, 0.125], ["Co", "16d", 0.5, 0.5, 0.5]], "relaxed_in": "r²SCAN", "starting_structure": "a measured one from the Crystallography Open Database"}, "ground_state": {"method": "r²SCAN", "program": "our DFT code", "energy_above_hull_meV_per_atom": 15, "magnetic_order": "ferromagnetic"}, "notes_on_the_results": {"notes": ["The spins were started in the crystal's ferromagnetic order. The reference, niobium, is calculated with no moments allowed, so any shift includes what the moments themselves do. The hole changes its atom's valence moment from 0.3 to 0.8 μB. A real line then has satellites, and this is the energy of its best screened part."]}, "run_times": {"this_property": ["VASP, r²SCAN ground state with its core levels, 2 runs: 19 s (1 atom, 23×23×23 k-mesh) and 2.8 min (6 atoms, 11×11×11 k-mesh, spin-polarised) on 16 vCPUs (AMD EPYC).", "VASP, r²SCAN ΔSCF core-level binding energy from a ground state and a core-hole run, 2 runs (4×4×4 k-mesh): 7.2 min (27 atoms) and 53 min (48 atoms, spin-polarised) on 16 vCPUs (AMD EPYC).", "Together these used 17 vCPU-hours.", "Its runs, timed or not, include those on its reference."]}}